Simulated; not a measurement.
{"formula": "Sn", "space_group": "Fd-3m", "property": "dilute substitutional solute", "of": {"solute": "Nb"}, "method": {"name": "r²SCAN supercell, relaxed in a fixed cell and corrected for its strain", "program": "dft", "known_error": "In pure non-magnetic metals, plain r²SCAN missed 22 measured heats of solution by 0.13 eV on average and up to 0.5, 32 changes of volume by 0.6 Å³ and up to 3.8, with transition metals' the worst, and 18 bindings with a vacancy by 0.07 eV and up to 0.2, and all three heats at saturation were 0.3 to 0.7 eV too high."}, "notes": ["One atom of Nb took the place of one of Sn in a supercell of 54 atoms that repeats every 13.9 Å, and the atoms were relaxed in the fixed cell.", "No site between the atoms was calculated. Each relaxation kept its starting symmetry, so a lower form with less would have been missed. Zero-point motion and the entropy of vibrations are left out.", "The values leave out spin–orbit coupling."], "caution": "Some of these results are doubtful; see the notes after them.", "structure": {"origin_choice": 2, "cell": {"a": 6.566}, "sites": [["Sn", "8a", 0.125, 0.125, 0.125]], "relaxed_in": "r²SCAN", "starting_structure": "a measured one from the Crystallography Open Database"}, "values": {"replaces": "Sn", "heat_of_solution_from_its_element_eV": 2.81, "heat_of_solution_at_saturation_eV": 3.15, "change_of_volume_Å3_per_solute_atom": -2.8, "solute_moment_μB": 1.3, "strongest_binding_with_a_neighbouring_vacancy_eV": null}, "ground_state": {"method": "r²SCAN", "program": "dft", "energy_above_hull_meV_per_atom": 0, "magnetic_order": "none"}, "notes_on_the_results": {"notes": ["With a vacancy of Sn at 2.84 Å, a check fails. The electrons or holes that it frees crowd the bands of so small a supercell, which can make its energy far too high. So any figure below for the binding energy is only as calculated, and doesn't count as a value.", "Its heat of solution is 2.81 eV, counted from bcc Nb (space group Im-3m). At saturation the heat is 3.15 eV, with a chemical potential, counted from the element at 0 K, of −0.34 eV for Nb, in equilibrium with solid NbSn₂ from the Materials Project. The higher that is, the less dissolves.", "Relaxing moves the nearest atoms: 4 Sn by 0.07 Å inwards on average. By the cell's stress and the host's bulk modulus, each atom of Nb would shrink the crystal by 2.8 Å³, or 8% of a mean atom's volume. The Nb has a moment of 1.27 μB. A real solute's may fluctuate or be screened, which this calculation can't show, and its size and heat depend on it.", "Its binding energy with a vacancy of Sn at 2.84 Å is 1.08 eV, so they attract. There the Nb moves 1.41 Å towards the empty site, which is 50% of the way. That is counted from the solute and the vacancy in cells of their own, with every cell corrected for its strain.", "The whole cell has a net moment of 1.9 μB.", "Only the neutral solute was calculated. The host's bands only touch or overlap slightly, so the real crystal may have a gap, and a charged solute may then cost less.", "The remaining notes are on the crystal's structure and ground state.", "The ground state's bands, in r²SCAN, touch or overlap only slightly, and that functional can close a real gap."]}, "run_times": {"this_property": ["Choice of a supercell: 7 s on 16 vCPUs (Intel Xeon).", "r²SCAN single point, 3 runs (2 atoms, 15×15×15 k-mesh): 4 to 6 s each on 4 vCPUs (AMD EPYC), summing to 15 s.", "r²SCAN single point, 5 runs: from 34 s (54 atoms, 2×2×2 k-mesh, spin-polarised) to 4.1 min (53 atoms, 5×5×5 k-mesh, spin-polarised) on 16 vCPUs (AMD EPYC), summing to 8.7 min.", "r²SCAN relaxation in a fixed cell, 8 runs (2×2×2 k-mesh): from 16 s (54 atoms, 4 steps) to 85 s (53 atoms, spin-polarised, 5 steps) on 16 vCPUs (AMD EPYC), summing to 5.4 min.", "Together these used 3.8 vCPU-hours.", "Its runs, timed or not, include those on the perfect crystal, but not any shared ones behind its elements' energies and its competing phases."]}}